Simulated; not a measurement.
{"formula": "RbBa2Cr2Cl11", "space_group": "I4/mmm", "property": "refractive index and optical absorption", "method": {"name": "r²SCAN+U+rVV10 by independent particles, moved to HSE06's gap, without excitons, local fields, phonons or spin–orbit coupling", "program": "dft", "known_error": "We have no test on magnets, and in our tests on 54 other crystals with direct gaps over 1.2 eV, it missed the refractive index measured below the gap by 3% on average."}, "notes": ["In a magnet one shift for all transitions is crude, and those within an ion's own shell, which colour many such crystals, are missing.", "The onsets share the error of HSE06's gap. In our tests on 44 magnetic insulators of 3d metals, HSE06 missed the measured gap, mostly an edge of absorption, by 0.7 eV on average, and was usually too wide.", "Coordinates of k are in the reciprocal axes of the conventional cell.", "The remaining notes are on the crystal's structure and ground state.", "In our tests on five chlorides and bromides, the gap in r²SCAN with a U was up to 1.5 eV too narrow.", "r²SCAN+U+rVV10 can choose the wrong magnetic order, or give one to a crystal that really has none."], "values": {"refractive_index_at_long_wavelengths": 1.81, "electronic_permittivity": 3.26, "refractive_index_at_589_nm": 1.85, "refractive_index_at_589_nm_by_polarisation": {"across c": 1.84, "along c": 1.85}, "birefringence_at_long_wavelengths": 0.007, "birefringence_at_589_nm": 0.01, "abbe_number": 26, "onset_of_direct_absorption_at_1_per_μm_eV": 4.03, "onset_above_band_gap_eV": 0.14, "onset_of_direct_absorption_at_10_per_μm_eV": 4.48, "direct_absorption_at_589_nm_per_μm": 0, "efficiency_of_an_ideal_solar_cell_0.5_μm_thick_by_direct_absorption_percent": 0.0}, "structure": {"cell": {"a": 6.886, "c": 18.611}, "sites": [["Rb", "2a", 0, 0, 0], ["Ba", "4d", 0, 0.5, 0.25], ["Cr", "4e", 0, 0, 0.3738], ["Cl", "2b", 0, 0, 0.5], ["Cl", "4e", 0, 0, 0.2491], ["Cl", "16m", 0.2409, 0.2409, 0.3695]], "relaxed_in": "r²SCAN+U+rVV10 (U = 1 eV on Cr)", "starting_structure": "a calculated one, made by putting other elements into a structure from the Materials Project or the Crystallography Open Database and relaxing it with the learned potential PET-OMat"}, "ground_state": {"method": "r²SCAN+U+rVV10", "program": "dft", "energy_above_hull_meV_per_atom": 23, "magnetic_order": "antiferromagnetic"}, "notes_on_the_results": {"notes": ["Every transition is moved up by 1.13 eV, which makes the least direct gap 3.89 eV, as in HSE06. That is also its band gap.", "The transition across r²SCAN+U+rVV10's least direct gap, at the zone-boundary point k = (0, 0, 1), is weak: its Kane energy 2|p|²/m is 0.08 eV, as a mean over polarisations (0.13 across c and 0.00 along c). That is summed over the 2 transitions within about 0.03 eV of the lowest. The first transition at that point whose mean Kane energy is 1 eV or more lies 1.36 eV higher.", "The polarisations' onsets lie close together: their spread, from where one reaches 1 per μm to where all do, is 0.08 eV.", "Up to 11 eV, the mean ε₂, smoothed by 0.1 eV, has peaks of 1.9 at 4.9 eV, 3.6 at 6.4 eV and 3.2 at 8.9 eV."]}, "run_times": {"this_property": ["HSE06 single point with band energies (16 atoms, 3×3×3 k-mesh, bands at 5 k-points, spin-polarised): 80 s on 16 vCPUs (Intel Xeon).", "r²SCAN+U+rVV10 single point with independent-particle optics (16 atoms, 100 k-points, 50-point k-mesh for the optics, 166 bands, k·p interpolation between the k-points, spin-polarised): 2.0 min on 16 vCPUs (Intel Xeon).", "r²SCAN+U+rVV10 single point with independent-particle optics (16 atoms, 100 k-points, 1 k-point for the optics, 54 empty bands, spin-polarised): 89 s on 16 vCPUs (Intel Xeon).", "Together these used 78 vCPU-minutes."]}}